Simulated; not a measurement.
{"series": "AlCl3* → AlCl2* + Cl* on Al₃Ta(110)", "what_changes": "the layer that covers the face", "about": "These values are gathered from the members' own records, and the series may have further members that aren't given here. A pair of members is compared in the methods that have both. The methods disagree on it if two put it in opposite orders, each by more than any stated margin, and it's otherwise too close to tell if one is within that margin. Signs are counted likewise. A percentage is null where the mean size is within the margin. Agreement between methods doesn't show that they're right.", "quantities": [{"quantity": "the top above the free molecule, in eV", "methods_and_checks": ["Plane-wave PAW DFT. rev-vdW-DF2 made the structures and vibrations, from starts that learned potentials proposed, and r²SCAN+rVV10, optB88-vdW and RPBE are single points on those structures. optB88-vdW is close kin to rev-vdW-DF2, so their agreement shows little. RPBE has no dispersion, so it binds large fragments too weakly, to the slab and to each other. A star marks what is adsorbed. Energies are electronic, with no zero-point energy unless they say so. PET-MAD ran with D3 dispersion. A covered cell keeps its whole layer, and no barrier to getting through that is counted. Against 15 barriers of small molecules on Ru, Rh, Ir and NiAl, derived from measurements (three are those of functionals that match molecular beams, one of them RPBE), the mean absolute error was 0.41 eV (46% of the mean size) in rev-vdW-DF2, 0.50 (55%) in r²SCAN+rVV10, 0.35 (39%) in optB88-vdW and 0.16 (18%) in RPBE. On average rev-vdW-DF2 put the 7 from the gas 0.56 eV (77%) too low, the 5 splittings on the surface 0.29 eV (31%) too low and the 3 recombinations 0.28 eV (22%) too high. In rev-vdW-DF2, 29 differences between them of over 0.2 eV (0.87 on average) were 58% off, and 86% had the right sign. So rev-vdW-DF2 missed our pass mark (0.2 eV and 25%, with differences under 50% off and 85% right in sign). RPBE met it. Trends between faces are barely tested. No measured case had a halogen, a precursor or a large ligand, or was on Mo or a silicide. That check is of clean faces. Among spectators only two values were checked, water's binding among O on Ru and CO's barrier to burning among O on Rh (with 0.44 of a layer, against the measured 0.5), and the mean absolute error was 0.18 eV (20% of the mean size) in rev-vdW-DF2, 0.33 (37%) in r²SCAN+rVV10, 0.18 (21%) in optB88-vdW and 0.27 (30%) in RPBE. These are too few for a pass."], "members": [{"member": "none", "rev-vdW-DF2": -1.78, "r²SCAN+rVV10": -1.81, "optB88-vdW": -1.77, "RPBE": -1.01}, {"member": "N(CH3)2*, 5 in the cell, or 3.6 a nm²", "note": "On the lowest proposed path DFT found no saddle, and its products relaxed straight back to the reactants. The path may rise further, so the barrier is a lower bound for it. Its own record lists doubts.", "rev-vdW-DF2": -0.89, "r²SCAN+rVV10": -1.04, "optB88-vdW": -0.9, "RPBE": 0.91}, {"member": "I*, 8 in the cell, or 5.7 a nm²", "note": "Its own record lists doubts. ", "r²SCAN+rVV10": -0.59, "optB88-vdW": -0.63, "RPBE": 0.75}, {"member": "Br*, 10 in the cell, or 7.2 a nm²", "note": "Its own record lists doubts. ", "r²SCAN+rVV10": -0.34, "optB88-vdW": -0.28, "RPBE": 0.86}, {"member": "CH3*, 12 in the cell, or 8.6 a nm²", "note": "In DFT a rough band between a minimum of the reactants and one of the products showed no saddle above both, so the top is the highest minimum on it. Its own record lists doubts. ", "r²SCAN+rVV10": 0.62, "optB88-vdW": 1.14, "RPBE": 3.03}, {"member": "CH3O*, 12 in the cell, or 8.6 a nm²", "note": "Its own record lists doubts. ", "r²SCAN+rVV10": 0.77, "optB88-vdW": 1.03, "RPBE": 3.5}, {"member": "Cl*, 12 in the cell, or 8.6 a nm²", "note": "On the lowest proposed path DFT found no saddle, and its products relaxed straight back to the reactants. The path may rise further, so the barrier is a lower bound for it. Its own record lists doubts. ", "rev-vdW-DF2": 1.09, "r²SCAN+rVV10": 0.96, "optB88-vdW": 1.22, "RPBE": 3.08}, {"member": "F*, 21 in the cell, or 15.1 a nm²", "note": "Its own record lists doubts.", "rev-vdW-DF2": -1.25, "r²SCAN+rVV10": -1.43, "optB88-vdW": -1.49, "RPBE": -0.4}, {"member": "Al*, 24 in the cell, or 17.2 a nm²", "note": "Its own record lists doubts.", "r²SCAN+rVV10": -0.79, "optB88-vdW": -1.04}, {"member": "Ta*, 25 in the cell, or 17.9 a nm²", "note": "On the lowest proposed path DFT found no saddle, and its start relaxed straight to the products.", "rev-vdW-DF2": -4.49, "r²SCAN+rVV10": -5.09, "optB88-vdW": -4.39, "RPBE": -3.4}]}]}